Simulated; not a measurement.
{"formula": "V3MoRh2", "space_group": "Cmmm", "property": "electric field gradients and quadrupole couplings", "method": {"name": "r²SCAN", "program": "dft", "known_error": "In our tests on 74 crystals, none a known magnet or with a U, 83 quadrupole couplings lay typically 10% from the measured ones, but small ones can be far off, and in four salts with nearly degenerate d orbitals Fe's Mössbauer splittings were mostly 1.6 to 3 times too large."}, "notes": ["The gradients are for atoms at rest. Vzz is the tensor's principal value of largest size. A coupling is the size of eQVzz/h, for the isotope's tabulated quadrupole moment Q (Stone, IAEA, INDC(NDS)-0833, 2021). A site's number counts its element's sites in the structure's order.", "The gradients are those of the magnetic state, whose order, uneven filling of the orbitals or slight distortion can give a site a gradient or an asymmetry that the structure's symmetry forbids. Where it makes a site's atoms differ, the largest is given. An NQR line leaves out the hyperfine field of that order, which would split it.", "The remaining notes are on the crystal's structure and ground state.", "r²SCAN can give a metal moments that are too large, or that the real one lacks, and can choose the wrong order."], "caution": "Some of these results are doubtful; see the notes after them.", "values": {"sites": {"V1": {"Vzz_1e21_V_per_m2": 0.51, "asymmetry": 0.75, "Vzz_axis": "along a", "isotope": "51V", "quadrupole_coupling_size_MHz": 0.636, "highest_NQR_line_MHz": 0.128}, "V2": {"Vzz_1e21_V_per_m2": 0.43, "asymmetry": 0.88, "Vzz_axis": "at 63° to its shortest bond (to Mo)", "isotope": "51V", "quadrupole_coupling_size_MHz": 0.537, "highest_NQR_line_MHz": 0.106}, "Mo": {"Vzz_1e21_V_per_m2": 2.91, "asymmetry": 0.16, "isotope": "95Mo", "quadrupole_coupling_size_MHz": 1.55, "highest_NQR_line_MHz": 0.462}, "Rh1": {"Vzz_1e21_V_per_m2": 5.59, "asymmetry": 0.07}, "Rh2": {"Vzz_1e21_V_per_m2": 0.18, "asymmetry": 0.3}, "Rh3": {"Vzz_1e21_V_per_m2": -5.11, "asymmetry": 0.01}}}, "structure": {"cell": {"a": 4.286, "b": 12.869, "c": 6.072}, "sites": [["V", "4k", 0, 0, 0.2484], ["V", "8n", 0, 0.3316, 0.2437], ["Mo", "4i", 0, 0.1645, 0], ["Rh", "2b", 0.5, 0, 0], ["Rh", "2c", 0.5, 0, 0.5], ["Rh", "4j", 0, 0.1682, 0.5]], "relaxed_in": "r²SCAN", "starting_structure": "a calculated one from the Alexandria database"}, "ground_state": {"method": "r²SCAN", "program": "dft", "energy_above_hull_meV_per_atom": 81, "magnetic_order": "ferromagnetic"}, "notes_on_the_results": {"notes": ["At V1, a coarser mesh of k-points changes the gradient by 8%.", "At V2, a coarser mesh of k-points changes the gradient by 5%.", "By Löwdin's projections, V1's d orbitals hold 3.82 electrons, and dxy + dx²−y² − (dxz + dyz)/2 − dz² is +0.08, with z along the axis of Vzz; V2's d orbitals hold 3.83 electrons, and dxy + dx²−y² − (dxz + dyz)/2 − dz² is 0.00, with z along the axis of Vzz. These counts move charge from anions to cations, so they compare only between sites with like neighbours, and to about 0.03 electron. A positive imbalance makes Vzz more positive, but uneven p orbitals, which aren't counted, often outweigh it.", "At Mo, Rh1, Rh2 and Rh3, a coarser mesh of k-points may change the gradient by up to a quarter, or by 0.04 × 10²¹ V/m² where it is small.", "Where the asymmetry is near 1, Vzz's sign and axis say little."]}, "run_times": {"this_property": ["r²SCAN single point with electric field gradients, 2 runs (12 atoms, spin-polarised): 30 s (540 k-points) and 2.8 min (1,050 k-points) on 16 vCPUs.", "r²SCAN single point (12 atoms, 560 k-points, spin-polarised): 42 s on 16 vCPUs (AMD EPYC).", "Together these used 64 vCPU-minutes."]}}